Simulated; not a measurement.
{"formula": "C11H9AgClN3S", "space_group": "P-1", "property": "spin–orbit splittings at the band edges", "method": {"name": "r²SCAN with spin–orbit coupling", "program": "dft", "known_error": "In our tests on 11 semiconductors with no atom heavier than tellurium, r²SCAN's split-off energies were typically 5% under the measured ones (in Carrier and Wei, arXiv:cond-mat/0403409), while its gaps are usually too narrow, and its spin splittings have had only one test against measurement (Sakano et al., arXiv:1205.3005)."}, "notes": ["The bands, and so the gap, were made self-consistent with spin–orbit coupling, with no atom moved.", "The crystal has an inversion, which with time reversal keeps every level twofold, so no band's spins are split.", "Coordinates of k are in the reciprocal axes of the conventional cell.", "The remaining notes are on the crystal's structure and ground state.", "r²SCAN+rVV10 puts Cu's and Ag's filled d levels too high, so such a compound's gap is typically 0.6 to 1.1 eV too narrow, and can close."], "structure": {"cell": {"a": 6.931, "b": 6.957, "c": 12.93, "alpha": 91.66, "beta": 104.81, "gamma": 107.17}, "sites": [["Ag", "2i", 0.2437, 0.1113, 0.1225], ["C", "2i", 0.0911, 0.5994, 0.7925], ["C", "2i", 0.1148, 0.609, 0.6921], ["C", "2i", 0.2088, 0.2061, 0.5564], ["C", "2i", 0.2775, 0.1948, 0.666], ["C", "2i", 0.3265, 0.6878, 0.9797], ["C", "2i", 0.3547, 0.2299, 0.4974], ["C", "2i", 0.3688, 0.7713, 0.344], ["C", "2i", 0.4177, 0.7244, 0.6198], ["C", "2i", 0.4337, 0.7559, 0.4541], ["C", "2i", 0.4391, 0.7323, 0.8121], ["C", "2i", 0.486, 0.2054, 0.7148], ["N", "2i", 0.2889, 0.6745, 0.8636], ["N", "2i", 0.3072, 0.7268, 0.523], ["N", "2i", 0.329, 0.6908, 0.7054], ["H", "2i", 0.0048, 0.5595, 0.6136], ["H", "2i", 0.0476, 0.456, 0.1802], ["H", "2i", 0.0471, 0.1977, 0.5189], ["H", "2i", 0.1691, 0.1772, 0.7151], ["H", "2i", 0.2083, 0.7664, 0.3063], ["H", "2i", 0.2297, 0.7703, 1.0031], ["H", "2i", 0.2849, 0.5351, 1.0039], ["H", "2i", 0.4665, 0.8075, 0.1997], ["H", "2i", 0.4924, 0.7672, 0.017], ["S", "2i", 0.3166, 0.2449, 0.3601], ["Cl", "2i", 0.0929, 0.1428, 0.902]], "relaxed_in": "r²SCAN+rVV10", "starting_structure": "a measured one from the Crystallography Open Database"}, "values": {"r²SCAN_gap_without_the_coupling_eV": 2.93, "r²SCAN_gap_with_the_coupling_eV": 2.92, "valence_top_at": "zone-boundary point k = (0.5, −0.5, 0)", "conduction_bottom_at": "near k = (0.08, 0.21, 0.25)", "valence_spin_splitting_meV": 0, "valence_spin_splitting_coefficient_α_eV_Å": 0, "conduction_spin_splitting_meV": 0, "conduction_spin_splitting_coefficient_α_eV_Å": 0}, "ground_state": {"method": "r²SCAN+rVV10", "program": "dft", "energy_above_hull_meV_per_atom": 262, "magnetic_order": "none"}, "notes_on_the_results": {"notes": ["Without the coupling, neither edge is a threefold level that lies clear of the other bands, so no split-off energy is given."]}, "run_times": {"this_property": ["r²SCAN single point, 2 runs (52 atoms): 18 s (24 k-points) and 56 s (80 k-points) on 16 vCPUs (Intel Xeon).", "r²SCAN single point with band energies, 3 runs (52 atoms, 24 k-points): from 8 s (bands at 15 k-points) to 42 s (bands at 74 k-points) on 16 vCPUs, summing to 69 s.", "r²SCAN+SOC single point with band energies (52 atoms, 24 k-points, with a search for the band edges over many further k-points): 60 s on 16 vCPUs (Intel Xeon).", "Together these used 54 vCPU-minutes."]}}